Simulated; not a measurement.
{"formula": "RbFeOsO6", "space_group": "P312", "property": "magnetocrystalline anisotropy and orbital moments", "method": {"name": "r²SCAN with spin–orbit coupling, in the projected form, by second variation", "program": "dft", "known_error": "On insulators with first-row d³ or high-spin d⁵ ions in our tests, it missed the measured anisotropy by up to 0.35 meV per magnetic atom. On eight of those in the DFT code, second variation missed by up to 0.13 meV, which was half of that crystal's measured value, and gave the wrong sign for one with a tiny anisotropy. r²SCAN has no unique form for spins that can tilt. On 60 random magnets with small cells, in the DFT code but with older PAW data and coarser k-meshes, the spin–orbit part in its multicollinear form, which we trust less, differed from the projected form's by a median of 21%, and had the other sign for 6. In the projected form, second variation came within 10% of self-consistent runs for 56 of the 58 of those that had both."}, "notes": ["These values belong to the calculated collinear order, which may well not be the real one, and another order would have others.", "With so heavy an element, second variation can be a third off a self-consistent result.", "The anisotropy is for 0 K, and includes the dipolar energy. We haven't tested the orbital moments against measurements.", "The remaining notes are on the crystal's structure and ground state.", "In our tests on oxides, the gap in r²SCAN with a U missed measured ones by 0.5 eV on average, and was about as often too wide as too narrow.", "r²SCAN+U can choose the wrong magnetic order, or give one to a crystal that really has none."], "structure": {"cell": {"a": 5.229, "c": 6.152}, "sites": [["Rb", "1a", 0, 0, 0], ["Fe", "1d", "1/3", "2/3", 0.5], ["Os", "1f", "2/3", "1/3", 0.5], ["O", "6l", 0.412, 0.022, 0.6752]], "relaxed_in": "r²SCAN+U (U = 2.5 eV on Fe)", "starting_structure": "a calculated one from the Alexandria database"}, "values": {"anisotropy_constant_MJ_per_m3": 0.11, "anisotropy_energy_meV_per_magnetic_atom": 0.098, "easy_axis": "[1 0 0.24]", "hard_axis": "[120]", "direction_is_clear_of_the_known_error": false, "orbital_moments_μB": {"spins along [1 0 0.24]": {"Fe": 0.009, "Os": -0.003}, "spins along [1 0 −3]": {"Fe": 0.008, "Os": 0.0}}}, "ground_state": {"method": "r²SCAN+U", "program": "dft", "energy_above_hull_meV_per_atom": 115, "magnetic_order": "antiferromagnetic"}, "notes_on_the_results": {"notes": ["In the calculated order, spins are opposed in 2/3 of the Fe–Fe pairs at 5.23 Å and in none at 6.15 Å. The real crystal's pattern can be another.", "Spin–orbit coupling is added to the collinear state by second variation. In r²SCAN the spin moments within atomic spheres are Fe ±3.78, O ±0.08 μB. This calculation leaves out the U, so its moments and gap differ from the ground state's. Without spin–orbit coupling, and on a rough k-mesh, the gap is about 0.4 eV.", "The easiest direction comes out as [1 0 0.24]. Spins along [1 0 −3] cost 0.098 meV per magnetic atom more, and along [120], the hardest, 0.273. The barrier between the first two is K = 0.108 MJ/m³, to within about 0.009 from the k-points and their smearing. In our tests on insulators semilocal functionals have missed by as much as this K, so which direction is easiest is in some doubt. The order has less symmetry than the crystal, and this is for the domain whose spins are reversed by the shortest step along [110] and kept by that along a.", "In meV per magnetic atom, the energy along [1 0 −3] less that along [1 0 0.24] is made of +0.090 from spin–orbit coupling in second variation and +0.008 from the dipolar fields between the atoms (without a sample's shape). Half the change in each element's spin–orbit energy is Rb +0.002, Fe −0.030, Os +0.127, O +0.010. That splits what two elements cause together equally between them, and would add up to the first part if second order were exact.", "Orbital moments are means over a site's atoms, projected on orthogonalised (Löwdin) atomic orbitals, in second variation, and positive where parallel to the atom's spin.", "The dipolar part is summed over the spin density of the run without spin–orbit coupling. It leaves out each atom's field on itself, taking an atom to be all the points that lie nearest to it. With touching spheres as the atoms, it would be +0.005 meV per magnetic atom, in place of +0.008.", "In its projected form, r²SCAN sees the spin density only along the direction that is being tested, so a tilt of the spins away from that direction has no exchange field.", "The finest k-mesh has 480 points, with a smearing of 0.05 eV. The directions are compared by their free energies at that smearing. The PAW data and the cutoff, of 594 eV, are the defaults of the DFT code."]}, "run_times": {"this_property": ["r²SCAN single point (18 atoms, 60 k-points, spin-polarised): 58 s on 4 vCPUs (Intel Xeon).", "NumPy and SciPy, dipolar sum over the spin density: 16 s on 4 vCPUs (Intel Xeon).", "r²SCAN single point with force-theorem magnetic anisotropy, continued from the converged state (18 atoms, 60 k-points, 480-point k-mesh for the non-self-consistent bands, spin-polarised): 16 min on 4 vCPUs (Intel Xeon).", "Together these used 69 vCPU-minutes."]}}